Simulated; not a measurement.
{"formula": "RbNi4(PO4)3", "space_group": "Pnnm", "property": "relaxed structure and formation energy", "method": {"name": "r²SCAN+U (U = 2.4 eV on Ni)", "program": "dft", "known_error": "On oxides and halides with a U in our tests, it missed measured formation enthalpies by 0.03 eV per atom and volumes by 1% on average. Its competing phases and elements may have used any of our builds. Put on one zero, their energies agreed within 0.13 meV per atom in nine of ten, but about one magnetic run in fifty ended in another state."}, "notes": ["A learned potential took the relaxation's first steps, and DFT finished it. No distortion of lower symmetry was looked for, except any that an order of spins or orbitals brings, so the crystal may be unstable against one.", "The hull is built from a list of measured and predicted phases of these elements, in the same method. Most of those were relaxed by a learned potential and then loosely by DFT, which in a few left the potential's cell as it was.", "The energies of the metals with a U, and of O₂, F₂ and Cl₂, each have a shift that is fitted to measured formation enthalpies.", "A label such as Ni1 counts that element's sites, in the structure's order.", "The formation energy is relative to bcc Rb, Ni's fitted energy, black P (measured enthalpies usually start from red P or else from white P, which lies higher) and O₂'s fitted energy.", "Our list of phases has no other structure of this formula, so none was compared.", "In our tests on oxides of divalent Mn or Ni, the gap in r²SCAN with a U was mostly too narrow, by up to 1.8 eV.", "r²SCAN+U can choose the wrong magnetic order, or give one to a crystal that really has none."], "values": {"formation_energy_eV_per_atom": -2.068, "energy_above_hull_meV_per_atom": 4, "band_gap_eV": 3.45, "gap_is_direct": false, "least_direct_gap_eV": 3.66, "density_g_per_cm3": 4.19, "volume_Å3_per_atom": 12.0, "magnetic_order": "ferrimagnetic", "kind_of_order_is_decided_in_this_method": true, "net_moment_μB_per_formula_unit": 4.0, "dimensions_of_bonding": 3, "is_polar": false, "nearest_neighbours_Å": {"P–O": 1.5, "Ni–O": 1.96, "Rb–O": 2.79}, "neighbours": {"Rb": "8 O at 2.79 to 3.15 Å [2 more O at 3.58 Å]", "Ni1": "5 O at 1.96 to 2.09 Å [NiO₅ trigonal bipyramid]", "Ni2 and Ni3": "6 O at 1.98 to 2.29 Å [NiO₆ octahedron, uneven bonds, angles 67 to 115°]", "P1, P2 and P3": "4 O at 1.50 to 1.61 Å", "O1 and O6": "1 P at 1.58 to 1.61 Å and 3 Ni at 2.07 to 2.14 Å", "O2, O3 and O5": "1 P at 1.54 to 1.55 Å and 2 Ni at 1.99 to 2.09 Å", "O4": "1 P at 1.50 Å, 1 Ni at 1.98 Å (P–O–Ni 172°) and 2 Rb at 3.15 Å", "O7": "1 P at 1.51 Å, 1 Ni at 1.96 Å (P–O–Ni 144°) and 1 Rb at 2.81 Å", "O8 and O9": "1 P at 1.53 to 1.57 Å, 2 Ni at 2.06 to 2.29 Å and 1 Rb at 2.79 to 2.93 Å"}, "shortest_distances_of_other_pairs_Å": {"Ni–Ni": 3.07, "Rb–P": 3.3, "Rb–Rb": 3.86, "Rb–Ni": 3.98}, "lowest_mixture_of_other_formulas": [{"formula": "Ni3(PO4)2", "space_group": "P2_1/c", "share_of_atoms": 0.65, "formation_energy_eV_per_atom": -1.996, "structure_is_from": "the Materials Project"}, {"formula": "RbNiPO4", "space_group": "R-3", "share_of_atoms": 0.35, "formation_energy_eV_per_atom": -2.213, "structure_is_by_analogy": true}], "energy_above_that_mixture_meV_per_atom": 4}, "structure": {"cell": {"a": 9.491, "b": 16.373, "c": 6.178}, "sites": [["Rb", "4g", 0.1954, 0.0324, 0], ["Ni", "4g", 0.0322, 0.5923, 0], ["Ni", "4g", 0.4876, 0.6431, 0], ["Ni", "8h", 0.2463, 0.7954, 0.2499], ["P", "4g", 0.0484, 0.2221, 0], ["P", "4g", 0.2962, 0.4625, 0], ["P", "4g", 0.4634, 0.1631, 0], ["O", "4g", 0.1114, 0.3115, 0], ["O", "4g", 0.1132, 0.7731, 0], ["O", "4g", 0.1363, 0.4797, 0], ["O", "4g", 0.3676, 0.5445, 0], ["O", "4g", 0.3744, 0.8251, 0], ["O", "4g", 0.3902, 0.2518, 0], ["O", "8h", 0.0838, 0.6184, 0.2987], ["O", "8h", 0.1081, 0.1849, 0.2087], ["O", "8h", 0.157, 0.9082, 0.304]], "relaxed_in": "r²SCAN+U (U = 2.4 eV on Ni)", "before_relaxation": {"source": "a calculated one from the Materials Project", "space_group": "Pnnm", "cell": {"a": 9.584, "b": 16.526, "c": 6.243}, "sites": [["Rb", "4g", 0.1967, 0.0313, 0], ["Ni", "4g", 0.032, 0.5924, 0], ["Ni", "4g", 0.4867, 0.6429, 0], ["Ni", "8h", 0.2465, 0.7958, 0.2499], ["P", "4g", 0.048, 0.2216, 0], ["P", "4g", 0.2954, 0.4627, 0], ["P", "4g", 0.4632, 0.1634, 0], ["O", "4g", 0.1111, 0.311, 0], ["O", "4g", 0.1135, 0.7739, 0], ["O", "4g", 0.1358, 0.48, 0], ["O", "4g", 0.3668, 0.5446, 0], ["O", "4g", 0.3748, 0.8244, 0], ["O", "4g", 0.3899, 0.2521, 0], ["O", "8h", 0.0836, 0.6187, 0.299], ["O", "8h", 0.1075, 0.1843, 0.2081], ["O", "8h", 0.158, 0.9086, 0.3044]]}}, "notes_on_the_results": {"notes": ["Through its 5 O, Ni1 shares an edge with 1 Ni, and corners with 2 Ni (Ni–O–Ni 122°) and 5 P. Through its 6 O, Ni2 shares edges with 2 Ni and 1 P, and corners with 2 Ni (Ni–O–Ni 115°) and 4 P. Through its 6 O, Ni3 shares edges with 3 Ni and 1 P, and corners with 2 Ni (Ni–O–Ni 115 to 122°) and 4 P. Through its 4 O, P1 shares edges with 2 Ni, and corners with 5 Ni. Through its 4 O, P2 shares an edge with 1 Ni, and corners with 5 Ni. Through its 4 O, P3 shares corners with 7 Ni. That count leaves out Rb.", "The relaxed crystal is itself among the listed phases, one from the Materials Project, and the Materials Project or the COD lists a sample in its space group.", "Occupations of the d shells' natural orbitals, out of 1 for each spin, with U = 2.4 eV on Ni: Ni1, majority 1.00 × 4, 0.99 and minority 1.00 × 3, 0.12, 0.10; Ni2, majority 1.00 × 4, 0.99 and minority 1.00 × 3, 0.12, 0.11; Ni3, majority 1.00 × 5 and minority 1.00 × 3, 0.13, 0.12.", "The band gap runs from the top of the valence bands at Γ in the majority spin to the bottom of the conduction bands at Γ in the other. The least direct gap within one spin lies at Γ."]}, "run_times": {"relaxation_and_ground_state": ["The learned potential PET-OMat, first guess at the structure, which DFT may not use (80 atoms): 13 s on 4 vCPUs (AMD EPYC).", "r²SCAN+U single point, 86 runs (spin-polarised): from 13 s (80 atoms, 8 k-points, light settings) to 2.9 min (80 atoms, 40 k-points) on 16 vCPUs, summing to 51 min.", "r²SCAN+U single point (80 atoms, 8 k-points, light settings): 22 s on 4 vCPUs (AMD EPYC).", "r²SCAN+U relaxation (80 atoms, 12 k-points, spin-polarised, 6 steps): 1.8 min on 16 vCPUs (Intel Xeon).", "r²SCAN+U single point with band energies, 2 runs (80 atoms, 40 k-points, spin-polarised): 45 s (bands at 4 k-points) and 3.2 min (bands at 40 k-points) on 16 vCPUs.", "Together these used 15 vCPU-hours."]}}